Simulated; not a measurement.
{"formula": "K2Cr2TiS6", "space_group": "C2/m", "property": "orbital make-up of the electronic states", "method": {"name": "r²SCAN, with Löwdin's projections of the states", "program": "our DFT code", "known_error": "In our tests on 61 crystals, our DFT code and VASP agreed within 0.05 eV on a centre and 1 point on a share nine times in ten, but another choice of orbitals often changes a share by 10 to 60% of itself, and typically moves a centre by 0.1 eV, or by 0.3 for an early metal's d and 0.7 for a metal's p."}, "notes": ["Our DFT code projects the states on free atoms' orbitals, made orthogonal by Löwdin's method, and our own script averages over energy, so counts and shares are approximate.", "A shell's centre is the mean energy of the middle 80% of its filled states, over all its element's atoms, and its marks are the means around their 10% and 90% points. Its count includes its share of the bonds, so a formally empty shell has one too.", "Energies are from the valence-band top, and states are counted down to −17 eV. A shell may have gaps between its marks, so its centre is a mean and needn't be a level. Weight in a distant band can pull a mark far out, and the centre too.", "The shares of the highest filled and the lowest empty state are means over any states that are degenerate with them. Those within 0.3 eV can differ, since a flatter band nearby can outweigh that state.", "The rest of the states lies in shells that aren't named, such as most elements' outer s, or in no orbital, as between the atoms. Most metals' empty p shells aren't projected on, so their neighbours' counts and shares take in part of that weight.", "The remaining notes are on the crystal's structure and ground state.", "r²SCAN can choose the wrong magnetic order, or give one to a crystal that really has none."], "caution": "The crystal's structure or ground state is in some doubt; see the notes after the results.", "values": {"filled_shells": {"K 3p": {"electrons_per_atom": 6.0, "centre_eV": -13.93, "lower_mark_eV": -14.2, "upper_mark_eV": -13.5}, "Cr 3d": {"electrons_per_atom": 4.7, "centre_eV": -2.01, "lower_mark_eV": -5.0, "upper_mark_eV": -0.6}, "Ti 3d": {"electrons_per_atom": 2.5, "centre_eV": null, "lower_mark_eV": null, "upper_mark_eV": -1.4}, "S 3p": {"electrons_per_atom": 4.8, "centre_eV": -2.63, "lower_mark_eV": -4.3, "upper_mark_eV": -0.8}}, "shares_within_0.3_eV_of_the_valence_band_top_percent": {"S 3p": 76, "Cr 3d": 19, "Ti 3d": 2, "the rest": 2}, "shares_within_0.3_eV_of_the_conduction_band_bottom_percent": {"Ti 3d": 74, "S 3p": 11, "Cr 3d": 10, "the rest": 5}, "shares_of_the_highest_filled_state_percent": {"S 3p": 99, "the rest": 1}, "shares_of_the_lowest_empty_state_percent": {"Ti 3d": 77, "Cr 3d": 10, "S 3p": 7, "the rest": 7}}, "structure": {"cell": {"a": 6.09, "b": 10.589, "c": 7.702, "beta": 105.32}, "sites": [["K", "4g", 0, 0.1654, 0], ["Cr", "4h", 0, 0.3321, 0.5], ["Ti", "2c", 0, 0, 0.5], ["S", "4i", 0.278, 0, 0.321], ["S", "8j", 0.2284, 0.1668, 0.6802]], "relaxed_in": "r²SCAN", "starting_structure": "a calculated one from the Alexandria database"}, "ground_state": {"method": "r²SCAN", "program": "our DFT code", "energy_above_hull_meV_per_atom": 0, "magnetic_order": "antiferromagnetic", "kind_of_order_is_decided_in_this_method": false}, "notes_on_the_results": {"notes": ["Part of Ti 3d lies far down, among the s bands, which pull its lower mark down to −7.7 eV, and can pull its centre too, which comes out at −3.01 eV, so neither is given as a value.", "The highest energy at which K 3p holds most of the states is −13.67 eV, with no empty range between that and the next filled states.", "The remaining notes are on the crystal's structure and ground state.", "In its magnetic order, a distortion shifts atoms by up to 0.01 Å, which is averaged out in the structure that is given.", "Without a U, the gap in r²SCAN of a compound with moments on an open d shell can be several times too narrow."]}, "run_times": {"this_property": ["Our DFT code, r²SCAN single point with density of states (22 atoms, 60 k-points, 480-point k-mesh for the density of states, spin-polarised): 6.1 min on 16 vCPUs (Intel Xeon)."]}}